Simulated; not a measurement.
{"formula": "BaCrCdH6", "space_group": "P-6m2", "property": "magnetic ground state among collinear orders", "method": {"name": "r²SCAN", "program": "dft", "known_error": "On metals of V to Ni other than oxides and halides in our tests, it told rightly whether a magnet has a net moment or is an antiferromagnet in 82 of 96, made strong magnets' net moments 14% too large on average, and gave moments to 13 of 22 that have no magnetic order. Its competing phases and elements may have used any of our builds. Put on one zero, their energies agreed within 0.13 meV per atom in nine of ten, but about one magnetic run in fifty ended in another state."}, "notes": ["The moments are spins alone, and a site's is that within a sphere whose radius is about 0.4 of its atom's shortest bond.", "The polarisation is averaged over about 0.1 eV.", "Moments that are too large can reverse the polarisation's sign, as they do in iron.", "In our tests r²SCAN made most magnetic metals' net moments too large, a few by over half. A weak moment can be several times too large, and even a large one may not be real."], "caution": "Some of these results are doubtful; see the notes after them.", "structure": {"cell": {"a": 4.946, "c": 5.091}, "sites": [["Ba", "1a", 0, 0, 0], ["Cr", "1d", "1/3", "2/3", 0.5], ["Cd", "1f", "2/3", "1/3", 0.5], ["H", "6n", 0.4773, 0.5227, 0.2623]], "relaxed_in": "r²SCAN", "starting_structure": "a calculated one from the Alexandria database"}, "values": {"magnetic_order": "ferromagnetic", "kind_of_order_is_decided_in_this_method": true, "net_moment_μB_per_formula_unit": 2.59, "magnetisation_T": 0.28, "site_moments_μB": {"Cr": 1.9}, "spin_polarisation_at_fermi_level_percent": 0, "list_of_orders": [{"order": "parallel spins", "energy_meV_per_magnetic_atom": 0}, {"order": "spins opposed in none of the Cr–Cr pairs at 4.95 Å and half at 5.09 Å", "energy_meV_per_magnetic_atom": 19.5}, {"order": "spins opposed in none of the Cr–Cr pairs at 4.95 Å and all at 5.09 Å", "energy_meV_per_magnetic_atom": 35}, {"order": "spins opposed in 2/3 of the Cr–Cr pairs at 4.95 Å and all at 5.09 Å", "energy_meV_per_magnetic_atom": 175}]}, "ground_state": {"method": "r²SCAN", "program": "dft", "energy_above_hull_meV_per_atom": 85}, "notes_on_the_results": {"notes": ["By their coarse meshes of k-points, the list's energies can be several meV off.", "This is the lowest state found from ten collinear starts. The list's distances and energies, per Cr, are from rougher runs with fewer k-points, on the structure relaxed from parallel spins. With the two compared states relaxed and with the full k-points, the best other state of short period (spins opposed in none of the pairs at 4.95 Å and all at 5.09 Å) lies 24 meV per Cr higher. An order that turns over less often, as with two layers up and two down, or unevenly, as with one spin in four, lies closer to parallel spins, at +16.2 meV per Cr with the full k-points, but isn't counted as the best other state. The list leaves out further states, from +182 up."]}}